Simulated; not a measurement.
{"formula": "VCoP", "space_group": "Pnma", "property": "plasma frequency and Fermi velocity", "method": {"name": "r²SCAN", "program": "The DFT code and BoltzTraP2 26.3.1", "known_error": "In our tests on 28 metals, its plasma frequencies missed the measured ones by 13% in the median and were mostly too high, most of all in the magnets Fe and FeSn, at 1.7 and 2.6 times the measured."}, "notes": ["BoltzTraP2 interpolated the bands from 630 irreducible k-points. The sums over the Fermi surface are at 300 K, without spin–orbit coupling. The plasma frequency is Drude's, unscreened. All electrons are taken to have one mean free path λ, which isn't calculated. Correlations that make electrons heavier are left out.", "These are the figures of the magnetic order that is given, and can change much with that order.", "The remaining notes are on the crystal's structure and ground state.", "r²SCAN can give a metal moments that are too large, or that the real one lacks, and can choose the wrong order."], "caution": "Some of these results are doubtful; see the notes after them.", "values": {"plasma_frequency_eV": 0.38, "rms_fermi_velocity_1e5_m_per_s": 1.1, "resistivity_times_mean_free_path_1e-16_ohm_m2": 416, "lowest_plasma_frequency_eV": 0.26, "highest_plasma_frequency_eV": 0.5, "resistivity_times_mean_free_path_along_best_axis_1e-16_ohm_m2": 258, "resistivity_times_mean_free_path_along_worst_axis_1e-16_ohm_m2": 822}, "structure": {"cell": {"a": 5.818, "b": 3.545, "c": 6.621}, "sites": [["V", "4c", 0.0262, 0.25, 0.1728], ["Co", "4c", 0.1405, 0.25, 0.5619], ["P", "4c", 0.2661, 0.25, 0.8759]], "relaxed_in": "r²SCAN", "starting_structure": "a calculated one from the Materials Project"}, "ground_state": {"method": "r²SCAN", "program": "dft", "energy_above_hull_meV_per_atom": 0, "magnetic_order": "antiferromagnetic"}, "notes_on_the_results": {"notes": ["The plasma frequency is 0.50 eV along b, 0.33 along c and 0.26 along a, with a root mean square of 0.38.", "The resistivity times λ is 258 × 10⁻¹⁶ Ω m² along b, 471 along c and 822 along a, with a harmonic mean of 416.", "In this method it has few carriers, whose number rests on a slight overlap of the bands, so these figures are only rough.", "The remaining notes are on the crystal's structure and ground state.", "The ground state's bands, in r²SCAN, touch or overlap only slightly, and that functional can close a real gap."]}, "run_times": {"this_property": ["r²SCAN single point with band energies, 5 runs (12 atoms, 600 k-points, spin-polarised): from 92 s (bands at 320 k-points) to 3.4 min (bands at 252 k-points) on 16 vCPUs, summing to 12 min.", "BoltzTraP2, band interpolation and Boltzmann transport, 3 runs (12 atoms): from 5 s (12 bands, 105 irreducible k-points) to 7 s (14 bands, 630 irreducible k-points) on 4 vCPUs (AMD EPYC), summing to 17 s.", "Together these used 3.1 vCPU-hours."]}}